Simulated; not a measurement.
{"formula": "Au", "space_group": "I4/mmm", "property": "Mössbauer parameters", "of": {"nucleus": "197Au"}, "method": {"name": "r²SCAN", "program": "dft", "known_error": "Those of linear gold(I) were 11 to 38% too small, and those of square-planar gold(III) up to 1.9 mm/s off, most of all where the measured one is near zero."}, "notes": ["Spin–orbit coupling is left out, which can move the gradients at and beside Au. In our tests it moved some heavy elements' by next to nothing, and Bi's in Bi₂Se₃ by over half."], "caution": "The crystal's structure or ground state is in some doubt; see the notes after the results.", "values": {"sites": {"Au": {"isomer_shift_mm_per_s": null, "quadrupole_splitting_mm_per_s": -0.5, "Vzz_1e21_V_per_m2": -4.67, "asymmetry": 0, "Vzz_axis": "along c (towards a neighbouring Au)"}}}, "structure": {"cell": {"a": 3.505, "c": 2.885}, "sites": [["Au", "2a", 0, 0, 0]], "relaxed_in": "r²SCAN", "starting_structure": "a calculated one from the Open Quantum Materials Database"}, "ground_state": {"method": "r²SCAN", "program": "dft", "energy_above_hull_meV_per_atom": 9, "magnetic_order": "none"}, "notes_on_the_results": {"notes": ["The parameters are for atoms at rest. Velocities are for the γ ray of 77.3 keV. The splitting has the sign of eQVzz, for the ground level's tabulated quadrupole moment Q of +547 mb (Stone, IAEA, INDC(NDS)-0833, 2021).", "At Au the isomer shift comes out as −0.57 mm/s.", "By Löwdin's projections in the DFT code, Au's d orbitals hold 9.77 electrons, and dxy + dx²−y² − (dxz + dyz)/2 − dz² is +0.01, with z along the axis of Vzz. These counts move charge from anions to cations, so they compare only between sites with like neighbours, and to about 0.03 electron. A positive imbalance makes Vzz more positive, but uneven p orbitals, which aren't counted, often outweigh it.", "The isomer shift is against a source in Pt, from the density at the nucleus by a straight line that is fitted to the measured shifts of 12 sites. It misses those by nearly a fifth of their range, so the shift isn't given as a value.", "The remaining notes are on the crystal's structure and ground state.", "Another structure of this formula, one from the Materials Project in space group Fm-3m, lies 9 meV per atom below the crystal."]}, "run_times": {"this_property": ["r²SCAN single point with electric field gradients (1 atom, 39×39×39 k-mesh): 25 s on 4 vCPUs (Intel Xeon).", "r²SCAN single point with electric field gradients on a coarser k-mesh as a check (1 atom, 28×28×28 k-mesh): 14 s on 4 vCPUs (Intel Xeon).", "r²SCAN single point (1 atom, 23×23×23 k-mesh): 7 s on 4 vCPUs (AMD EPYC).", "Together these used 3.1 vCPU-minutes."]}}